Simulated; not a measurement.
{"formula": "TiRh4Zn2Sn", "space_group": "P4/mmm", "property": "Mössbauer parameters", "of": {"nucleus": "119Sn"}, "method": {"name": "r²SCAN", "program": "dft", "known_error": "In our tests its isomer shifts missed 27 measured ones by 0.12 mm/s on average, and its splittings were typically a quarter off, and too large for tin(II)."}, "notes": ["The parameters are for atoms at rest. Velocities are for the γ ray of 23.87 keV. The splitting has the sign of eQVzz, for the excited level's tabulated quadrupole moment Q of −132 mb (Stone, IAEA, INDC(NDS)-0833, 2021).", "The isomer shift is against CaSnO₃ or SnO₂, from the density at the nucleus by a straight line that is fitted to the measured shifts of 27 sites. How well it ranks similar crystals hasn't been tested.", "Spin–orbit coupling is left out, which can move the gradients at and beside Sn. In our tests it moved some heavy elements' by next to nothing, and Bi's in Bi₂Se₃ by over half."], "structure": {"cell": {"a": 4.294, "c": 6.235}, "sites": [["Ti", "1a", 0, 0, 0], ["Rh", "4i", 0, 0.5, 0.2451], ["Zn", "1b", 0, 0, 0.5], ["Zn", "1c", 0.5, 0.5, 0], ["Sn", "1d", 0.5, 0.5, 0.5]], "relaxed_in": "r²SCAN", "starting_structure": "a calculated one from the Open Quantum Materials Database"}, "values": {"sites": {"Sn": {"isomer_shift_mm_per_s": 1.26, "quadrupole_splitting_mm_per_s": 0.07, "Vzz_1e21_V_per_m2": -0.85, "asymmetry": 0, "Vzz_axis": "along c"}}}, "ground_state": {"method": "r²SCAN", "program": "dft", "energy_above_hull_meV_per_atom": 3, "magnetic_order": "none"}, "notes_on_the_results": {"notes": ["By Löwdin's projections, Sn's valence shell holds 1.33 s and 3.03 p electrons, of which the p orbital along the axis of Vzz holds 0.99 electrons, and the two across it 1.02 each on average. These counts move charge from anions to cations, so they compare only between sites with like neighbours, and to about 0.03 electron. In our tests an imbalance of under 0.2 electron followed the gradient poorly. In a few test crystals an s electron was worth about +3.6 mm/s of shift, and a p electron −0.4."]}, "run_times": {"this_property": ["r²SCAN single point with electric field gradients (8 atoms, 3,528 k-points): 19 s on 16 vCPUs (AMD EPYC).", "r²SCAN single point with electric field gradients (8 atoms, 1,620 k-points): 33 s on 4 vCPUs (AMD EPYC).", "r²SCAN single point (8 atoms, 768 k-points): 22 s on 4 vCPUs (AMD EPYC).", "Together these used 8.7 vCPU-minutes."]}}